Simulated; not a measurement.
{"formula": "YBiO2S", "space_group": "P3m1", "property": "large polarons", "method": {"name": "r²SCAN, by Fröhlich's model and Feynman's solution of it, from the band masses, the Born charges and the vibrations at Γ", "program": "dft", "known_error": "In our tests on six simple semiconductors and halides, the electrons' coupling lay within 20% of the value that follows from measurements in five (listed by Devreese, arXiv:cond-mat/0004497) and was half of it in CuCl (whose measured phonon we took from memory), and holes, edges of d or f bands and compounds of Pb, Bi or Po weren't tested."}, "notes": ["Spin–orbit coupling is left out. Where an edge is made of the levels of Bi, other than s levels, it can change that carrier's mass severalfold, and the other values change with the mass.", "Masses are in electron masses, at the polar phonons' energy from each band edge, and α is the Fröhlich coupling. The model leaves out short-range forces, which can trap a carrier whatever its α.", "Here k is in the reciprocal vectors of the cell that is given.", "The remaining notes are on the crystal's structure and ground state.", "Without spin–orbit coupling, the gap in r²SCAN of a compound of Pb, Bi or Po can be far wider than the real one, as it is in PbTe and Bi₂Te₃.", "With spin–orbit coupling a gap in r²SCAN is usually too narrow, so it needn't be nearer the real one than the gap without."], "values": {"electron_frohlich_coupling": 1.5, "electron_polaron_binding_meV": 78, "electron_polaron_mass_m_e": 0.78, "hole_frohlich_coupling": 1.77, "hole_polaron_binding_meV": 91, "hole_polaron_mass_m_e": 1.1, "mean_longitudinal_polar_phonon_meV": 51}, "structure": {"cell": {"a": 3.868, "c": 6.74}, "sites": [["Y", "1a", 0, 0, 0], ["Bi", "1b", "1/3", "2/3", 0.4373], ["O", "1a", 0, 0, 0.3376], ["O", "1b", "1/3", "2/3", 0.0901], ["S", "1c", "2/3", "1/3", 0.733]], "relaxed_in": "r²SCAN", "starting_structure": "a calculated one from the Open Quantum Materials Database"}, "ground_state": {"method": "r²SCAN", "program": "dft", "energy_above_hull_meV_per_atom": 61, "magnetic_order": "none"}, "notes_on_the_results": {"notes": ["ε∞ is 6.56 and ε₀ is 28.2, and 1/ε∞ − 1/ε₀, as a mean over directions, is 0.117. The longitudinal polar modes that screen most lie between 28 and 64 meV.", "Electrons, at a point near k = (0.21, 0, 0.14): the conductivity mass is 0.59, and α uses ⟨√m⟩² = 0.60. Summed over the polar modes, α is 1.50, and with a mean phonon of 51 meV the length √(ħ/2mω) is 11.2 Å. The polaron is bound by 77.6 meV, and its mass is 0.78.", "Holes, at A: the conductivity mass is 0.69, and α uses ⟨√m⟩² = 0.83. Summed over the polar modes, α is 1.77, and with a mean phonon of 50 meV the length √(ħ/2mω) is 9.6 Å. The polaron is bound by 91.2 meV, and its mass is 1.1. With the band's anisotropy, the coupling is taken to add to the polaron's mass as α = 2.22 would in a round band. By direction and band, the masses run from about 0.31 to 1.5 or more, so one mass stands for them only roughly."]}, "run_times": {"this_property": ["r²SCAN DFPT Γ-point phonons, permittivity and Born charges with their ground state (5 atoms, 144 k-points, further k-points of its own for the field's response): 23 s on 4 vCPUs (Intel Xeon).", "r²SCAN single point with band energies, 3 runs (5 atoms, 144 k-points): from 3 s (bands at 1 k-point) to 8 s (bands at 197 k-points) on 4 vCPUs (Intel Xeon), summing to 16 s.", "Together these used 2.6 vCPU-minutes."]}}